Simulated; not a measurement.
{"material": "amorphous SiO₂/largely crystalline HfO₂ with an oxide layer of 50% Ba and 50% Nd", "family": "dipole layers between amorphous silica and largely crystalline hafnia", "design": {"dopant": "Ba", "codopant": "Nd", "share": 50}, "added_cations_1e14_per_cm2": {"Ba": 3.63, "Nd": 3.63}, "method": "Learned potentials made this structure. NEP89 quenched the two films, and PET-MAD relaxed them, and then, with every mass set to 25 u, melted the middle of the stack at 5000 K, held it at 3200 K for 4.5 ps, cooled it to 1400 K in 9 ps and then to 100 K, and relaxed it. r²SCAN in our DFT code at 500 eV (PAW, Γ point, dipole correction) then relaxed it for up to 12 steps, towards 0.12 eV/Å. Atoms tagged 0 stayed where the potentials put them, and those tagged 2 moved as one body. The undoped stacks' and crystalline oxides' values were calculated beforehand in our DFT code, with the same PAW files. A threshold shift is the vacuum step of a blank, which is the same stack with a layer of HfO₂, less this stack's. The learned potential is poor for open 4f shells, so it melted La in place of Nd, and only the DFT relaxation tells the two apart. There Nd is trivalent, with its 4f electrons held in the core, so their levels are left out of the gap.", "check_against_measurements": "This method missed its check: for six elements, differences between mean shifts were 0.32 V off, where 0.25 was allowed and predicting no change gives 0.44. That supports a large change's direction, and not its size. The other quantities are unchecked. No measured shift was compared for Ba. No measured shift was compared for Nd.", "limits": "There is no silicon channel, gate metal or fixed charge, and the layer was put at the interface by hand. The potentials have no explicit long-range electrostatics. PET-MAD's energies favour large dipoles more than r²SCAN's do, so it probably exaggerates differences between layers. The slab's free faces can set its gap. The melt's height is fixed by an assumed volume for each oxide, which the added thickness mostly repeats.", "note": "This is one small glass. Its step scatters from glass to glass by 0.6 to 1.2 V, depending on the layer, so only the mean of many is a prediction. A state's shares are as our DFT code divides it among the atoms, and another division would give other shares.", "caution": "Some of these results are doubtful; see the notes after them.", "zero_of_the_shifts": "The blank only adds HfO₂ to HfO₂, which should shift nothing, yet its vacuum step lies 0.26 ± 0.05 V from that of the stack with no layer, for an unknown cause. So the zero of these shifts is unsure by about that much, and those from the blank were mostly more negative than the measured ones.", "threshold_shift_of_all_cells_V": {"mean": -1.04, "standard_error": 0.076, "cells": 128, "mean_from_the_stack_with_no_layer": -0.775}, "r2SCAN": {"vacuum_step_hafnia_less_silica_eV": -0.904, "slab_gap_eV": 3.442, "highest_filled_state_shares": {"Si": 0.04, "O": 0.94, "Hf": 0.0, "Nd": 0.0, "Ba": 0.02}, "lowest_empty_state_shares": {"Si": 0.0, "O": 0.47, "Hf": 0.53, "Nd": 0.0, "Ba": 0.0}, "threshold_shift_V": -0.257, "largest_force_left_eV_per_angstrom": 0.086, "dopants": {"Ba": {"effective_coordination_number": 5.83, "oxygen_bond_angstrom": 2.689, "share_of_its_oxygens_on_Si": 0.56, "share_of_its_oxygens_on_Hf": 0.44}, "Nd": {"effective_coordination_number": 5.13, "oxygen_bond_angstrom": 2.378, "share_of_its_oxygens_on_Si": 0.33, "share_of_its_oxygens_on_Hf": 0.71}}, "Si_O_Si_bridges": 41, "oxygens_on_one_Si": 14, "O_O_bonds": 0}, "structure_from_the_learned_potentials": {"cell_angstrom": [10.5, 10.5, 30.0], "elements": "Si Si O O Si O Si O Si Si O O O O O O Si O O Si O O Si O O O O O Si O O O O Si O O Si Si O O Si O Si Si O O Si Si O O O O O O Si O O O O O O O Si O O Si O Si Si O O Si O O O O O O Hf O Hf O O O Hf O O O O O O O Hf O O Hf O O O Hf O Hf Hf Hf Hf O Hf O Hf Hf O Hf O O O O O Hf O O Hf Hf O O Hf Hf O O O O O O O O O Hf Hf O O O Hf O Hf Hf Nd Nd O O O O Nd Ba O O O Nd O Ba O Ba O Ba", "tags": "010100001110000111011110010011111110011000011100010101100011100111101110222111122111211111221222111121221221211221212112212121111211122211211112111111111111111111", "positions_angstrom": [[4.026, 0.804, 6.268], [8.809, 4.664, 10.567], [7.85, 9.579, 5.422], [8.049, 5.917, 9.913], [6.425, 9.243, 6.179], [7.815, 1.216, 8.635], [9.622, 6.257, 6.097], [5.628, 2.714, 8.915], [4.942, 7.841, 11.08], [2.925, 2.273, 10.83], [2.34, 5.874, 11.954], [0.784, 2.546, 5.577], [5.471, 4.987, 5.628], [0.204, 5.222, 5.396], [9.85, 6.064, 7.715], [6.076, 7.613, 9.924], [6.97, 2.13, 9.696], [1.769, 9.878, 9.551], [6.724, 6.075, 7.689], [6.614, 6.249, 9.284], [10.208, 4.472, 9.797], [3.69, 3.685, 10.46], [1.506, 2.212, 13.703], [9.876, 7.841, 5.75], [8.093, 5.905, 5.587], [5.31, 9.367, 11.578], [2.8, 4.302, 5.516], [1.184, 4.244, 7.589], [8.988, 6.432, 13.059], [6.538, 1.244, 10.98], [1.696, 6.075, 9.259], [2.106, 1.94, 9.489], [6.545, 3.651, 15.624], [4.691, 3.997, 9.202], [5.566, 5.158, 9.868], [3.598, 0.368, 7.801], [8.024, 10.09, 8.545], [2.147, 6.785, 10.635], [5.011, 6.964, 12.439], [4.524, 2.376, 6.112], [1.084, 0.961, 5.88], [5.212, 10.276, 5.795], [9.383, 9.387, 5.991], [8.823, 9.347, 11.567], [2.23, 3.486, 14.49], [4.023, 1.133, 11.037], [1.238, 4.073, 5.977], [2.177, 0.593, 8.59], [4.113, 4.438, 7.769], [1.324, 5.655, 17.365], [6.049, 7.687, 5.781], [3.528, 7.596, 10.328], [2.629, 0.649, 5.399], [8.212, 9.477, 10.043], [0.718, 5.919, 18.912], [6.734, 9.429, 7.781], [9.28, 9.691, 7.597], [1.032, 0.646, 7.468], [7.904, 3.308, 10.38], [2.134, 2.598, 12.181], [0.967, 7.833, 10.98], [10.432, 10.447, 5.298], [4.257, 4.004, 6.211], [8.053, 10.095, 12.758], [9.09, 5.066, 12.126], [1.29, 9.448, 11.045], [10.305, 10.001, 11.462], [0.467, 5.274, 8.609], [5.299, 0.489, 11.778], [8.757, 7.758, 12.112], [2.351, 9.733, 12.157], [6.55, 6.152, 6.094], [5.501, 9.88, 23.89], [7.967, 8.461, 22.547], [2.952, 10.004, 24.003], [9.369, 4.76, 16.227], [10.079, 4.794, 19.175], [0.136, 1.231, 21.941], [8.302, 4.514, 20.223], [10.475, 10.032, 24.046], [9.803, 1.457, 23.693], [10.198, 6.664, 14.135], [0.265, 8.3, 22.035], [3.907, 2.689, 16.864], [9.57, 4.795, 23.56], [1.848, 6.142, 20.056], [0.968, 8.345, 16.249], [1.506, 0.262, 17.376], [7.632, 3.965, 18.365], [0.219, 4.854, 21.958], [3.063, 6.662, 23.931], [7.991, 4.609, 22.376], [6.019, 1.722, 20.055], [0.567, 3.12, 23.84], [8.436, 6.487, 24.021], [6.723, 10.066, 22.32], [7.401, 2.825, 20.975], [3.738, 4.859, 17.997], [5.245, 5.19, 21.828], [2.486, 4.104, 16.446], [5.531, 1.405, 22.084], [4.715, 8.839, 19.677], [4.206, 8.344, 23.441], [1.896, 3.116, 22.314], [7.524, 5.461, 15.836], [2.719, 8.371, 22.027], [1.608, 10.067, 22.397], [8.762, 1.599, 16.712], [4.258, 1.157, 23.694], [9.533, 0.47, 20.173], [7.532, 6.254, 20.559], [9.628, 8.136, 23.598], [0.376, 6.547, 23.902], [4.421, 0.365, 19.886], [2.797, 4.909, 22.086], [1.038, 2.989, 17.262], [5.784, 1.848, 24.702], [9.548, 3.152, 17.585], [4.603, 8.433, 15.177], [8.654, 3.067, 24.402], [6.932, 6.436, 22.503], [3.804, 5.016, 20.11], [8.042, 0.977, 22.972], [4.54, 6.804, 19.621], [4.326, 5.044, 23.595], [10.265, 6.755, 16.255], [10.464, 7.31, 18.5], [5.022, 3.398, 19.559], [1.013, 10.184, 20.153], [3.482, 3.121, 23.764], [7.206, 10.12, 15.664], [5.384, 8.578, 21.664], [7.452, 0.104, 20.38], [5.555, 6.873, 23.877], [2.736, 1.253, 22.172], [1.69, 6.571, 22.333], [5.622, 3.7, 17.513], [2.323, 3.332, 20.314], [6.014, 4.4, 24.382], [6.019, 5.73, 17.072], [1.048, 9.125, 18.303], [5.997, 9.11, 18.209], [7.466, 10.445, 17.54], [6.844, 2.914, 23.462], [2.53, 1.599, 18.928], [6.508, 8.622, 13.969], [9.704, 2.17, 19.39], [3.352, 5.648, 15.244], [7.581, 6.2, 13.919], [10.408, 2.205, 13.753], [4.167, 7.082, 17.041], [4.211, 0.491, 15.618], [6.295, 1.547, 18.016], [2.993, 8.721, 18.573], [8.408, 7.283, 16.302], [3.816, 4.814, 13.159], [9.348, 9.955, 18.427], [10.339, 0.079, 15.323], [2.085, 0.87, 14.362], [2.316, 8.035, 13.851], [5.456, 0.765, 13.34], [7.833, 2.06, 13.806]]}, "structure_after_r2SCAN": {"cell_angstrom": [10.5, 10.5, 30.0], "elements": "Si Si O O Si O Si O Si Si O O O O O O Si O O Si O O Si O O O O O Si O O O O Si O O Si Si O O Si O Si Si O O Si Si O O O O O O Si O O O O O O O Si O O Si O Si Si O O Si O O O O O O Hf O Hf O O O Hf O O O O O O O Hf O O Hf O O O Hf O Hf Hf Hf Hf O Hf O Hf Hf O Hf O O O O O Hf O O Hf Hf O O Hf Hf O O O O O O O O O Hf Hf O O O Hf O Hf Hf Nd Nd O O O O Nd Ba O O O Nd O Ba O Ba O Ba", "tags": "010100001110000111011110010011111110011000011100010101100011100111101110222111122111211111221222111121221221211221212112212121111211122211211112111111111111111111", "positions_angstrom": [[4.026, 0.804, 6.268], [8.818, 4.649, 10.54], [7.85, 9.579, 5.422], [8.072, 5.899, 9.865], [6.425, 9.243, 6.179], [7.815, 1.216, 8.635], [9.622, 6.257, 6.097], [5.628, 2.714, 8.915], [4.934, 7.872, 11.03], [2.874, 2.343, 10.756], [2.338, 5.903, 11.853], [0.784, 2.546, 5.577], [5.471, 4.987, 5.628], [0.204, 5.222, 5.396], [9.85, 6.064, 7.715], [6.09, 7.624, 9.908], [6.964, 2.128, 9.687], [1.786, 9.904, 9.574], [6.724, 6.075, 7.689], [6.63, 6.256, 9.28], [10.227, 4.452, 9.789], [3.697, 3.723, 10.425], [1.309, 2.544, 13.519], [9.876, 7.841, 5.75], [8.093, 5.905, 5.587], [5.269, 9.405, 11.525], [2.8, 4.302, 5.516], [1.184, 4.244, 7.589], [8.906, 6.509, 12.913], [6.48, 1.262, 10.965], [1.655, 6.163, 9.208], [2.085, 1.988, 9.407], [6.227, 3.959, 15.258], [4.715, 4.011, 9.192], [5.587, 5.165, 9.87], [3.598, 0.368, 7.801], [8.024, 10.09, 8.545], [2.146, 6.85, 10.577], [4.97, 6.994, 12.384], [4.524, 2.376, 6.112], [1.084, 0.961, 5.88], [5.212, 10.276, 5.795], [9.383, 9.387, 5.991], [8.79, 9.392, 11.526], [1.968, 3.885, 14.235], [3.941, 1.173, 10.983], [1.238, 4.073, 5.977], [2.177, 0.593, 8.59], [4.113, 4.438, 7.769], [1.134, 5.974, 17.08], [6.049, 7.687, 5.781], [3.524, 7.662, 10.26], [2.629, 0.649, 5.399], [8.166, 9.501, 10.026], [0.509, 6.246, 18.617], [6.734, 9.429, 7.781], [9.28, 9.691, 7.597], [1.032, 0.646, 7.468], [7.901, 3.299, 10.372], [2.021, 2.751, 12.025], [1.004, 7.907, 11.014], [10.432, 10.447, 5.298], [4.257, 4.004, 6.211], [8.038, 10.125, 12.734], [9.069, 5.096, 12.084], [1.266, 9.531, 11.064], [10.263, 10.064, 11.413], [0.467, 5.274, 8.609], [5.208, 0.525, 11.727], [8.732, 7.794, 11.932], [2.267, 9.878, 12.214], [6.55, 6.152, 6.094], [5.332, 10.272, 23.539], [7.798, 8.853, 22.196], [2.783, 10.396, 23.652], [9.204, 5.051, 15.992], [9.878, 5.113, 18.895], [-0.032, 1.606, 21.593], [8.057, 4.901, 19.855], [10.306, 10.424, 23.695], [9.634, 1.85, 23.342], [10.112, 6.82, 13.966], [0.08, 8.694, 21.677], [3.65, 2.932, 16.633], [9.401, 5.187, 23.209], [1.644, 6.528, 19.734], [0.763, 8.619, 15.968], [1.275, 0.566, 17.055], [7.463, 4.288, 17.97], [0.073, 5.246, 21.634], [2.894, 7.054, 23.58], [7.822, 5.001, 22.025], [5.825, 2.084, 19.712], [0.398, 3.512, 23.489], [8.267, 6.879, 23.67], [6.554, 10.458, 21.969], [7.214, 3.206, 20.619], [3.533, 5.154, 17.713], [5.088, 5.556, 21.488], [2.278, 4.395, 16.195], [5.362, 1.797, 21.733], [4.498, 9.223, 19.342], [4.037, 8.736, 23.09], [1.727, 3.508, 21.963], [7.337, 5.663, 15.637], [2.55, 8.763, 21.676], [1.439, 10.459, 22.046], [8.603, 1.878, 16.386], [4.089, 1.55, 23.343], [9.365, 0.77, 19.883], [7.333, 6.657, 20.2], [9.459, 8.528, 23.247], [0.207, 6.939, 23.551], [4.19, 0.758, 19.496], [2.628, 5.301, 21.735], [0.859, 3.292, 17.057], [5.615, 2.24, 24.351], [9.378, 3.412, 17.293], [4.5, 8.614, 15.006], [8.485, 3.459, 24.051], [6.763, 6.828, 22.152], [3.63, 5.364, 19.79], [7.873, 1.369, 22.621], [4.32, 7.174, 19.31], [4.157, 5.437, 23.244], [10.023, 7.056, 16.028], [10.222, 7.62, 18.206], [4.892, 3.787, 19.257], [0.89, 10.556, 19.815], [3.314, 3.514, 23.414], [7.078, 10.362, 15.446], [5.196, 8.995, 21.314], [7.26, 0.479, 20.029], [5.386, 7.266, 23.527], [2.567, 1.645, 21.822], [1.521, 6.963, 21.982], [5.366, 3.975, 17.191], [2.146, 3.706, 19.97], [5.846, 4.792, 24.031], [5.843, 5.998, 16.856], [0.868, 9.44, 17.972], [5.8, 9.454, 17.913], [7.321, 10.77, 17.28], [6.675, 3.306, 23.111], [2.273, 1.918, 18.62], [6.454, 8.748, 13.922], [9.506, 2.449, 19.083], [3.339, 5.856, 15.059], [7.468, 6.326, 13.704], [10.215, 2.485, 13.491], [4.022, 7.332, 16.834], [3.952, 0.592, 15.509], [6.118, 1.895, 17.677], [2.833, 9.053, 18.165], [8.146, 7.573, 15.924], [3.843, 4.917, 13.056], [9.189, 10.247, 18.154], [10.193, 0.273, 14.909], [1.917, 1.272, 14.266], [2.223, 8.0, 13.73], [5.348, 0.812, 13.283], [7.633, 2.192, 13.686]]}, "notes_on_the_results": {"known_limit": "Where our DFT code holds a lanthanide's 4f shell in the core, it uses pslibrary's PAW files with an added f projector. That projector was set by agreement with VASP, so a repeat in VASP isn't wholly independent. "}, "run_times": ["melt and quench of 2 cells with the learned potential PET-MAD, 64 runs (162 atoms): 2,136 to 4,537 s each on 4 vCPUs (AMD EPYC, Intel Xeon).", "r²SCAN relaxation in our DFT code, 128 runs (162 atoms): 134 to 1,223 s each on 16 vCPUs (AMD EPYC, Intel Xeon).", "HSE06 single point in our DFT code, 4 runs (162 atoms): 414 to 756 s each on 16 vCPUs (AMD EPYC, Intel Xeon)."]}